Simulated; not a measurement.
{"formula": "YbRhIn5", "space_group": "P4/mmm", "property": "optical response and colour of a metal", "method": {"name": "r²SCAN", "program": "dft", "known_error": "In our tests on 21 metals, its reflectance near 633 nm missed the measured one by 4 percentage points in the median, but by 19 to 28 in copper, TiN and AuAl₂, and in an earlier test by 38 in VN."}, "notes": ["The spectrum is that of independent particles, without local fields or spin–orbit coupling. The free electrons' damping isn't calculated, but taken as 0.1 eV. The transitions between bands are smeared by 0.1 eV, and their lifetimes, which would smooth peaks and dips, are left out.", "A reflectance is a flat surface's at normal incidence, and the colour is that of its mirror reflection in daylight. They and ε are means over polarisations. The film is free-standing and has that mean ε, and the sunlight is AM1.5G. The sphere is far smaller than the wavelength, and a value for a range is a mean over photon energy.", "Correlation, which makes the electrons of a narrow f band heavier, is left out, so the real plasma energies are probably lower. r²SCAN misplaces the f levels of Yb, so the transitions from or to them are unreliable.", "The lowest plasmon is taken as the first energy at which ε₁ rises through zero with an ε₂ under 2, or under 5 if that zero is sharp. The strongest peak of energy loss can lie far higher. Over 8 eV ε₁ often grazes zero, so the plasmon can be many eV wide, and another zero could have counted. Its energy hasn't been tested against measurement.", "The remaining notes are on the crystal's structure and ground state.", "r²SCAN binds trivalent Yb too weakly, by about 0.6 eV for each Yb atom beyond its usual error, and divalent YbCl₂ by 0.4, in our tests against measurement. It also puts Yb's filled 4f levels too high, which narrows the gap of a compound of divalent Yb or closes it."], "structure": {"cell": {"a": 4.619, "c": 7.457}, "sites": [["Yb", "1a", 0, 0, 0], ["Rh", "1b", 0, 0, 0.5], ["In", "1c", 0.5, 0.5, 0], ["In", "4i", 0, 0.5, 0.3003]], "relaxed_in": "r²SCAN", "starting_structure": "a measured one from the Crystallography Open Database"}, "values": {"unscreened_plasma_energy_of_free_electrons_eV": 4.54, "least_unscreened_plasma_energy_over_polarisations_eV": 4.0, "polarisation_of_plasmon_and_onset": "across c", "lowest_plasmon_eV": 12.11, "interband_onset_eV": null, "reflectance_percent": {"450 nm": 63, "550 nm": 61, "633 nm": 64, "650 nm": 64}, "permittivity_at_633_nm": {"ε1": -7.3, "ε2": 27}, "interband_ε2": {"0.5 eV": 60, "0.75 eV": 41, "1 eV": 34, "1.25 eV": 34, "1.5 eV": 31, "2 eV": 26, "3 eV": 12, "5 eV": 6.2}, "plasmonic_quality_−ε1/ε2_at_633_nm": 0.27, "colour_CIELAB": {"L*": 83, "a*": 1, "b*": 0, "C*": 1}, "sunlight_absorbed_by_an_opaque_piece_percent": 36, "daylight_through_a_10_nm_film_percent": 18, "width_of_hyperbolic_range_eV": 0.0, "absorption_of_a_small_sphere_in_water_um2_per_um3": {"400 to 700 nm": 14, "700 to 1350 nm": 4.3}, "mean_interband_ε2_from_800_to_2500_nm": 38}, "ground_state": {"method": "r²SCAN", "program": "dft", "energy_above_hull_meV_per_atom": 0, "magnetic_order": "none"}, "notes_on_the_results": {"notes": ["The free electrons' plasma energy is 4.54 eV (4.8 across c and 4.0 along c). The plasmon is given for light polarised across c, where the crystal conducts best. With the transitions between bands, the lowest plasmon lies at 12.11 eV, where that polarisation's ε₁ rises through zero and ε₂, with the free electrons' part, is 0.57.", "For light polarised across c, the ε₂ of the transitions between bands is already over 1 at 0.3 eV, the lowest energy that is looked at, so no onset is given. A clear window, in which it stays under 1 just above the plasmon, is looked for only where the plasmon lies under 5 eV.", "At 633 nm, depending on the polarisation, it reflects 63% across c and 66% along c, a contrast of 3 points.", "The absorption of a small sphere of it in water has no strong, clear peak between 0.5 and 5 eV, but rises to 86 μm² per μm³ by 5 eV. The sphere's plasmon needs ε₁ near −3.5 and a small ε₂.", "From 0.95 eV to 1.75 eV, ε₁ is negative for one polarisation and positive for another. But to count as hyperbolic it has to be larger in size than ε₂ in both, and no such range is 0.05 eV wide. Within that stretch it comes nearest at 1.32 eV, where ε is −7.0 + 32i across c and 9.9 + 36i along c.", "The remaining notes are on the crystal's structure and ground state.", "Spin–orbit coupling takes the ground state's density of states at the Fermi level from 0.37 to 0.51 per eV per atom."]}, "run_times": {"this_property": ["r²SCAN single point with independent-particle optics (7 atoms, 384 k-points, 56 empty bands): 32 min on 4 vCPUs (Intel Xeon)."]}}